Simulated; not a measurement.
{"formula": "K3HSe2O8", "space_group": "C2/c", "property": "Raman spectrum", "method": {"name": "harmonic modes at Γ, from force constants, Born charges and Raman tensors by perturbation theory in r²SCAN, with Placzek's formula for a powder's areas at 532 nm and 300 K, off resonance", "program": "The DFT code, with our own scripts for the modes, their symmetries and their areas", "known_error": "In our tests on 40 insulators, half of 110 measured Raman lines were met within 1.4%, and nine in ten within 7%; none of those crystals had an imaginary mode at Γ."}, "notes": ["Strongest means of largest area. Widths aren't calculated, and a narrow line may stand taller.", "Only a few kinds of bond are examined in naming a mode's motion, so it may also stretch others.", "The remaining notes are on the crystal's structure and ground state.", "The gap in r²SCAN is typically 20 to 30% too narrow, by our tests."], "caution": "Some of these results are doubtful; see the notes after them.", "values": {"lines_allowed_by_symmetry": 39, "strongest_line_cm-1": null, "strongest_line_percent_of_area": null, "strongest_line_efficiency_1e-9_per_cm_per_sr": null, "total_efficiency_1e-9_per_cm_per_sr": null, "lines": [{"frequency_cm-1": 54, "symmetry": "Bg", "area_percent_of_strongest": null, "kinetic_energy_and_motion": "O 97%; turns HSe₂O₈ groups"}, {"frequency_cm-1": 60, "symmetry": "Ag", "area_percent_of_strongest": null, "kinetic_energy_and_motion": "O 51%, Se 37%; turns HSe₂O₈ groups"}, {"frequency_cm-1": 64, "symmetry": "Bg", "area_percent_of_strongest": null, "kinetic_energy_and_motion": "K 40%, O 40%, Se 19%"}, {"frequency_cm-1": 76, "symmetry": "Ag", "area_percent_of_strongest": null, "kinetic_energy_and_motion": "K 60%, O 21%, Se 20%"}, {"frequency_cm-1": 77, "symmetry": "Bg", "area_percent_of_strongest": null, "kinetic_energy_and_motion": "Se 43%, O 37%, K 21%; turns HSe₂O₈ groups"}, {"frequency_cm-1": 80, "symmetry": "Ag", "area_percent_of_strongest": null, "kinetic_energy_and_motion": "O 53%, K 26%, Se 22%"}, {"frequency_cm-1": 84, "symmetry": "Bg", "area_percent_of_strongest": null, "kinetic_energy_and_motion": "O 40%, K 31%, Se 29%; turns HSe₂O₈ groups"}, {"frequency_cm-1": 91, "symmetry": "Ag", "area_percent_of_strongest": null, "kinetic_energy_and_motion": "O 74%, K 24%; turns HSe₂O₈ groups"}, {"frequency_cm-1": 99, "symmetry": "Ag", "area_percent_of_strongest": null, "kinetic_energy_and_motion": "O 46%, K 37%, Se 17%"}, {"frequency_cm-1": 109, "symmetry": "Bg", "area_percent_of_strongest": null, "kinetic_energy_and_motion": "K 57%, O 33%"}, {"frequency_cm-1": 114, "symmetry": "Ag", "area_percent_of_strongest": null, "kinetic_energy_and_motion": "K 73%, O 24%"}, {"frequency_cm-1": 119, "symmetry": "Bg", "area_percent_of_strongest": null, "kinetic_energy_and_motion": "K 78%"}, {"frequency_cm-1": 122, "symmetry": "Ag", "area_percent_of_strongest": null, "kinetic_energy_and_motion": "K 67%, O 17%, Se 16%"}, {"frequency_cm-1": 131, "symmetry": "Bg", "area_percent_of_strongest": null, "kinetic_energy_and_motion": "K 75%, O 22%"}, {"frequency_cm-1": 133, "symmetry": "Ag", "area_percent_of_strongest": null, "kinetic_energy_and_motion": "K 64%, Se 18%, O 18%"}, {"frequency_cm-1": 136, "symmetry": "Bg", "area_percent_of_strongest": null, "kinetic_energy_and_motion": "K 64%, O 21%, Se 15%"}, {"frequency_cm-1": 145, "symmetry": "Ag", "area_percent_of_strongest": null, "kinetic_energy_and_motion": "K 35%, O 34%, Se 31%; bends HSe₂O₈ groups"}, {"frequency_cm-1": 146, "symmetry": "Bg", "area_percent_of_strongest": null, "kinetic_energy_and_motion": "K 38%, O 34%, Se 28%"}, {"frequency_cm-1": 159, "symmetry": "Bg", "area_percent_of_strongest": null, "kinetic_energy_and_motion": "K 90%"}, {"frequency_cm-1": 240, "symmetry": "Bg", "area_percent_of_strongest": null, "kinetic_energy_and_motion": "O 91%; bends HSe₂O₈ groups"}, {"frequency_cm-1": 242, "symmetry": "Ag", "area_percent_of_strongest": null, "kinetic_energy_and_motion": "O 92%; bends HSe₂O₈ groups"}, {"frequency_cm-1": 321, "symmetry": "Ag", "area_percent_of_strongest": null, "kinetic_energy_and_motion": "O 100%; bends HSe₂O₈ groups"}, {"frequency_cm-1": 322, "symmetry": "Bg", "area_percent_of_strongest": null, "kinetic_energy_and_motion": "O 100%; bends HSe₂O₈ groups"}, {"frequency_cm-1": 362, "symmetry": "Ag", "area_percent_of_strongest": null, "kinetic_energy_and_motion": "O 80%, Se 20%; bends HSe₂O₈ groups"}, {"frequency_cm-1": 365, "symmetry": "Bg", "area_percent_of_strongest": null, "kinetic_energy_and_motion": "O 81%, Se 19%; bends HSe₂O₈ groups"}, {"frequency_cm-1": 401, "symmetry": "Ag", "area_percent_of_strongest": null, "kinetic_energy_and_motion": "O 77%, Se 23%; bends HSe₂O₈ groups"}, {"frequency_cm-1": 402, "symmetry": "Bg", "area_percent_of_strongest": null, "kinetic_energy_and_motion": "O 76%, Se 23%; bends HSe₂O₈ groups"}, {"frequency_cm-1": 423, "symmetry": "Bg", "area_percent_of_strongest": null, "kinetic_energy_and_motion": "O 79%, Se 20%; bends HSe₂O₈ groups"}, {"frequency_cm-1": 429, "symmetry": "Ag", "area_percent_of_strongest": null, "kinetic_energy_and_motion": "O 81%, Se 19%; bends HSe₂O₈ groups"}, {"frequency_cm-1": 623, "symmetry": "Bg", "area_percent_of_strongest": null, "kinetic_energy_and_motion": "O 95%; stretches O–H symmetrically"}, {"frequency_cm-1": 626, "symmetry": "Ag", "area_percent_of_strongest": null, "kinetic_energy_and_motion": "O 95%; stretches O–H symmetrically"}, {"frequency_cm-1": 788, "symmetry": "Bg", "area_percent_of_strongest": null, "kinetic_energy_and_motion": "O 89%; stretches Se–O"}, {"frequency_cm-1": 788, "symmetry": "Ag", "area_percent_of_strongest": null, "kinetic_energy_and_motion": "O 89%; stretches Se–O"}, {"frequency_cm-1": 870, "symmetry": "Bg", "area_percent_of_strongest": null, "kinetic_energy_and_motion": "O 93%; stretches Se–O symmetrically"}, {"frequency_cm-1": 874, "symmetry": "Ag", "area_percent_of_strongest": null, "kinetic_energy_and_motion": "O 93%; stretches Se–O symmetrically"}, {"frequency_cm-1": 892, "symmetry": "Ag", "area_percent_of_strongest": null, "kinetic_energy_and_motion": "O 78%, Se 22%; stretches Se–O antisymmetrically"}, {"frequency_cm-1": 902, "symmetry": "Bg", "area_percent_of_strongest": null, "kinetic_energy_and_motion": "O 78%, Se 22%; stretches Se–O antisymmetrically"}, {"frequency_cm-1": 910, "symmetry": "Ag", "area_percent_of_strongest": null, "kinetic_energy_and_motion": "O 77%, Se 23%; stretches Se–O antisymmetrically"}, {"frequency_cm-1": 915, "symmetry": "Bg", "area_percent_of_strongest": null, "kinetic_energy_and_motion": "O 78%, Se 22%; stretches Se–O antisymmetrically"}], "optical_modes_by_where_symmetry_allows_them": {"Raman": "19Ag + 20Bg", "infrared": "21Au + 21Bu"}, "mean_electronic_permittivity": 2.43}, "structure": {"cell": {"a": 14.928, "b": 5.904, "c": 10.088, "beta": 103.78}, "sites": [["K", "4e", 0, 0.2391, 0.25], ["K", "8f", 0.1947, 0.2662, 0.6518], ["H", "4a", 0, 0, 0], ["Se", "8f", 0.1166, 0.2293, 0.9612], ["O", "8f", 0.0015, 0.1739, 0.9364], ["O", "8f", 0.1287, 0.4624, 0.8808], ["O", "8f", 0.155, 0.2506, 0.1267], ["O", "8f", 0.1592, 0.0082, 0.9001]], "relaxed_in": "r²SCAN", "starting_structure": "a measured one from the Crystallography Open Database"}, "ground_state": {"method": "r²SCAN", "program": "dft", "energy_above_hull_meV_per_atom": 0, "magnetic_order": "none"}, "notes_on_the_results": {"notes": ["By the unsettled areas, the line of largest area, at 874 cm⁻¹ and of symmetry Ag, has an efficiency of 99.6 × 10⁻⁹ per cm and steradian, and 33% of the area of all the lines. Together, they have 300 × 10⁻⁹ per cm and steradian.", "No strongest line or area counts as a value, since the structure is unstable as calculated.", "In the vibration at 874 cm⁻¹, with the largest move of an atom taken as 0.1 Å, the first-order changes of length include −0.03 to +0.11 Å for Se–O (1.63 to 1.71 Å long, and changing most at 1.64) and −0.09 to +0.01 Å for K–O (2.71 to 3.19 Å long, and changing most at 2.77).", "For the three strongest lines by the unsettled areas, the sites with at least 15% of the kinetic energy are: O3 (38%), O4 (32%) and O2 (21%) in the Ag line at 874 cm⁻¹; O1 (86%) in the Ag line at 788 cm⁻¹; O2 (30%), O3 (26%), O4 (22%) and O1 (22%) in the Ag line at 321 cm⁻¹. An element's sites are numbered in the structure's order.", "An imaginary frequency means that in r²SCAN the crystal would distort along that vibration. Moving the atoms along the vibration at 613i cm⁻¹ would lower the space group to Cc.", "An imaginary mode, Bu at 613i cm⁻¹, isn't Raman-active, and so isn't among the lines.", "Its harmonic spectrum, by frozen waves, has a mode of 612i cm⁻¹ at Γ, so the crystal may distort at 0 K, and all of this is for the undistorted structure."]}, "run_times": {"this_property": ["r²SCAN DFPT Γ-point phonons, permittivity and Born charges with their ground state (28 atoms, 24 k-points, further k-points of its own for the field's response): 71 s on 16 vCPUs (AMD EPYC).", "r²SCAN DFPT Raman tensors and χ⁽²⁾ with their ground state (28 atoms, 18 k-points, 48-point k-mesh for the density and further k-points of its own for the field's response): 2.1 min on 16 vCPUs (Intel Xeon).", "Together these used 53 vCPU-minutes."]}}